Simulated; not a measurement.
{"material": "amorphous Si₅₅B₃₇Al₈ oxide", "family": "silicate glasses and oxynitrides", "design": {"base": "Si", "second": "Al", "second_percent": 8, "third": "B", "third_percent": 37, "fourth": null, "fourth_percent": 0, "nitrogen": 0}, "nominal_atomic_percent": {"Al": 2.88, "B": 13.33, "O": 63.96, "Si": 19.82}, "method": "One cell of this glass, which learned potentials quenched from the melt and DFT then relaxed. One cell's values scatter about the glass's. Springs kept the hot anions from pairing. So fast a quench leaves more disorder than a real glass has, and the composition may really crystallise or unmix. VASP then calculated the cells in r²SCAN+rVV10 at one k-point, without spin. A cell counts as relaxed if no force is over 0.15 eV/Å. A learned potential proposes how the ions follow a strain or a field, and directions in which it slides are pinned. That can leave one cell's modulus a fifth too high. The moduli are Voigt's averages, an upper bound. Neighbours are counted within 1.32 times the cation's usual distance to its three nearest anions, and their means are over the cations. The mean bond length averages each kind of bond's median. The formation energy is from the elements' crystals and molecules, whose runs had their own cutoff and k-meshes, with no correction. The electrons' responses are plain r²SCAN's. The spectrum is of independent electrons on a finer mesh, with the empty bands raised by HSE06's shift. Tauc's line is fitted where α is 30,000 to 200,000 per cm, and no gap is given where it ends well below the cells' lowest transitions. The index is at 633 nm, from ε∞ in a finite field, with that spectrum's dispersion.", "check_against_measurements": {"summary": "Against measurements on dense films and bulk glasses of oxides and oxynitrides, this method's mean error, and its root-mean-square error in a change, were: density 1% low and 5% (45 cases); Young's modulus 18% low and 21% (29 cases); index 1% high and 3% (34 cases); dielectric constant κ 3% low and 37% (76 cases); Tauc gap 13% low and 23% (31 cases, and 1 with no value). Over amorphous materials of all sorts, they were 1% high and 2% for 50 bond lengths, and 1% high and 13% for 53 coordination numbers. No formation energy or thermal conductivity was compared.", "properties": {"density": {"bar": "met", "least_change_taken_as_resolved": "12%"}, "Young's modulus": {"bar": "missed, with an error in a change of 21% (23% among films), against a bar of 11% and 64% for predicting no change", "least_change_taken_as_resolved": "26%"}, "refractive index": {"bar": "missed, with an error in a change of 4.1% among films, against a bar of 3.5% and 19% for predicting no change", "least_change_taken_as_resolved": "7%"}, "dielectric constant κ": {"bar": "missed, with an error in a change of 37% (45% among films), against a bar of 15% and 90% for predicting no change", "least_change_taken_as_resolved": "45%"}, "Tauc gap": {"bar": "missed, with an error in a change of 23%, against a bar of 9% and 39% for predicting no change", "least_change_taken_as_resolved": "26%"}, "mean bond length": {"bar": "missed, with an error in a change of 2.7% among films, against a bar of 2% and 22% for predicting no change", "least_change_taken_as_resolved": "4%"}, "mean coordination number": {"bar": "missed, with an error in a change of 13% (15% among films), against a bar of 10% and 69% for predicting no change", "least_change_taken_as_resolved": "17%"}}}, "atoms_in_the_cell": {"Al": 3, "B": 13, "O": 62, "Si": 19}, "density_g_per_cm3": 2.265, "youngs_modulus_gpa": 48.555, "mean_coordination": 3.686, "mean_bond_length_angstrom": 1.552, "formation_energy_ev_per_atom": -2.828, "static_dielectric_constant": 4.06, "refractive_index": 1.498, "tauc_gap_ev": 7.764, "bulk_modulus_gpa": 22.231, "shear_modulus_gpa": 21.371, "electronic_dielectric_constant": 2.221, "hse06_gap_between_levels_at_gamma_ev": 6.812, "failures": [], "structure_from_the_learned_potential": {"cubic_cell_side_angstrom": 11.029, "positions_angstrom": {"Al": [[4.88, 1.046, 9.565], [7.095, 10.747, 5.291], [3.352, 3.872, 9.665]], "B": [[0.696, 3.632, 10.876], [10.648, 5.752, 7.172], [3.347, 7.549, 10.014], [8.507, 6.456, 11.018], [3.014, 4.895, 4.493], [1.327, 10.42, 1.364], [9.445, 10.752, 4.697], [1.577, 5.993, 10.554], [3.127, 9.261, 5.725], [3.956, 8.146, 7.656], [10.87, 0.626, 2.892], [4.864, 4.884, 0.659], [4.108, 3.534, 2.646]], "O": [[3.338, 4.505, 3.217], [6.027, 8.616, 0.945], [10.622, 0.601, 7.409], [8.926, 7.593, 10.372], [9.825, 0.142, 1.95], [10.463, 3.882, 10.549], [10.459, 7.137, 2.532], [8.873, 3.22, 4.727], [5.402, 6.01, 1.229], [8.487, 6.258, 3.986], [8.285, 10.684, 3.872], [5.043, 7.668, 6.962], [7.521, 7.601, 5.928], [8.305, 5.31, 10.298], [6.151, 0.848, 4.48], [7.695, 5.015, 6.207], [8.331, 6.407, 1.334], [7.661, 9.865, 10.362], [4.238, 0.377, 8.12], [2.912, 8.668, 6.966], [0.944, 5.55, 6.954], [7.074, 10.941, 1.586], [7.148, 8.082, 8.481], [8.209, 2.108, 2.52], [1.968, 7.053, 2.665], [4.437, 7.79, 2.863], [10.751, 2.072, 3.129], [1.72, 4.566, 10.488], [10.068, 5.319, 8.338], [8.128, 0.641, 8.314], [6.147, 2.17, 9.17], [2.068, 0.846, 6.716], [6.423, 9.82, 6.535], [6.147, 3.472, 4.721], [7.335, 2.444, 6.74], [2.336, 6.666, 9.671], [1.101, 0.207, 2.399], [4.344, 2.344, 3.267], [4.542, 4.865, 10.377], [5.234, 10.887, 10.749], [3.253, 6.207, 4.787], [3.628, 7.725, 0.308], [2.659, 8.706, 4.584], [3.815, 10.422, 5.635], [8.626, 3.144, 8.881], [0.747, 6.522, 0.431], [4.331, 1.942, 5.954], [3.441, 2.093, 10.207], [10.641, 11.017, 4.297], [2.02, 10.952, 0.256], [2.961, 4.035, 8.017], [1.161, 2.503, 0.423], [0.708, 3.002, 7.17], [0.956, 9.083, 1.289], [9.915, 6.427, 6.232], [1.208, 1.322, 9.192], [4.018, 8.16, 9.026], [4.626, 3.75, 1.406], [9.695, 4.457, 2.54], [9.396, 9.427, 8.418], [8.865, 10.601, 5.996], [2.456, 4.061, 5.406]], "Si": [[8.325, 0.497, 2.351], [8.427, 6.322, 5.593], [3.669, 0.646, 6.663], [0.918, 1.461, 7.614], [4.895, 7.544, 1.326], [7.492, 2.139, 8.329], [3.111, 7.43, 3.726], [1.82, 4.179, 6.899], [5.212, 2.127, 4.609], [9.288, 10.824, 7.618], [0.769, 7.545, 1.728], [8.287, 8.733, 9.422], [9.435, 2.979, 3.202], [9.358, 4.427, 9.47], [7.523, 3.543, 5.569], [9.266, 6.035, 2.598], [6.435, 10.082, 0.37], [1.972, 1.37, 10.598], [6.531, 8.292, 7.002]]}}, "structure_relaxed_by_dft": {"cubic_cell_side_angstrom": 10.859, "positions_angstrom": {"Al": [[4.9, 1.078, 9.37], [7.157, 0.071, 5.404], [3.17, 3.9, 9.336]], "B": [[0.675, 3.565, 10.796], [10.317, 5.714, 7.174], [3.119, 7.625, 9.936], [8.218, 6.151, 0.092], [2.831, 4.708, 4.324], [1.428, 10.237, 1.266], [9.553, 10.666, 4.73], [1.401, 5.953, 10.357], [2.837, 9.252, 5.643], [3.618, 8.401, 7.637], [0.134, 0.555, 2.926], [4.754, 4.867, 0.468], [4.028, 3.45, 2.44]], "O": [[3.275, 4.402, 3.06], [5.866, 8.602, 1.059], [0.008, 0.118, 7.447], [8.542, 7.352, 10.385], [9.913, 0.091, 1.989], [10.23, 3.661, 10.52], [10.131, 7.226, 2.501], [8.984, 3.11, 4.653], [5.302, 5.984, 1.059], [8.377, 6.037, 4.072], [8.391, 0.148, 3.986], [4.684, 7.954, 6.905], [6.927, 7.236, 5.821], [8.057, 5.05, 10.141], [5.954, 0.55, 4.274], [7.501, 4.651, 6.158], [8.126, 5.993, 1.438], [7.465, 9.696, 10.164], [4.441, 0.303, 7.897], [2.534, 8.855, 6.952], [0.601, 5.403, 6.515], [7.198, 10.806, 1.613], [6.893, 7.857, 8.36], [8.422, 2.235, 2.289], [1.814, 6.911, 2.636], [4.3, 7.596, 2.904], [0.036, 2.007, 3.155], [1.598, 4.538, 10.259], [10.15, 5.294, 8.481], [8.399, 0.574, 8.29], [6.243, 2.085, 8.888], [2.26, 1.201, 6.877], [6.563, 9.757, 6.498], [6.282, 3.167, 4.367], [7.409, 1.913, 6.384], [2.159, 6.703, 9.536], [1.376, 0.13, 2.377], [4.28, 2.238, 3.021], [4.404, 4.868, 10.017], [5.207, 0.071, 10.723], [3.058, 5.998, 4.737], [3.453, 7.692, 0.395], [2.442, 8.523, 4.577], [3.565, 10.379, 5.451], [8.628, 3.146, 8.429], [0.546, 6.403, 0.43], [4.417, 1.98, 5.751], [3.402, 2.116, 9.859], [10.776, 10.745, 4.3], [2.025, 10.803, 0.117], [2.622, 4.037, 7.735], [1.303, 2.55, 0.592], [0.379, 2.852, 6.916], [0.948, 8.948, 1.143], [9.344, 6.447, 6.551], [0.991, 1.651, 9.173], [3.698, 8.397, 9.006], [4.534, 3.716, 1.201], [9.939, 4.493, 2.635], [9.27, 9.002, 8.382], [8.982, 10.326, 5.978], [2.162, 3.834, 5.121]], "Si": [[8.44, 0.607, 2.329], [8.045, 6.11, 5.648], [3.739, 0.727, 6.528], [0.882, 1.454, 7.573], [4.755, 7.481, 1.355], [7.599, 1.956, 8.089], [2.943, 7.266, 3.727], [1.493, 4.036, 6.591], [5.184, 1.936, 4.315], [9.401, 10.393, 7.591], [0.652, 7.467, 1.69], [8.037, 8.456, 9.327], [9.628, 2.976, 3.146], [9.241, 4.291, 9.367], [7.545, 3.26, 5.349], [9.159, 5.935, 2.673], [6.372, 10.023, 0.456], [1.969, 1.448, 10.441], [6.27, 8.242, 6.905]]}}, "run_times": ["melt and quench on the learned potential PET-MAD-S 1.6 (with VASP's single points, to correct its pressure), 6 runs (97 to 100 atoms): 3,500 to 4,673 s each on 4 vCPUs (Intel Xeon).", "r²SCAN+rVV10 relaxation in VASP, 6 runs (97 to 100 atoms): 203 to 853 s each on 16 vCPUs (AMD EPYC, Intel Xeon).", "r²SCAN response to a field in VASP, 4 runs (97 to 100 atoms): 749 to 1,749 s each on 16 vCPUs (AMD EPYC, Intel Xeon).", "r²SCAN response to a field in VASP (again, by damped steps, as the Born charges had missed their sum rule), 4 runs (97 to 100 atoms): 841 to 2,230 s each on 16 vCPUs (AMD EPYC, Intel Xeon).", "r²SCAN+rVV10 force constants in VASP, 4 runs (97 to 100 atoms): 461 to 845 s each on 16 vCPUs (AMD EPYC, Intel Xeon).", "r²SCAN+rVV10 elastic constants in VASP, 6 runs (97 to 100 atoms): 811 to 1,309 s each on 16 vCPUs (AMD EPYC).", "HSE06 levels in VASP, 4 runs (97 to 100 atoms): 123 to 192 s each on 16 vCPUs (AMD EPYC, Intel Xeon).", "r²SCAN optical spectrum in VASP, 4 runs (97 to 100 atoms): 321 to 651 s each on 16 vCPUs (AMD EPYC, Intel Xeon)."]}